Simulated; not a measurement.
{"formula": "Mg3FeO4", "space_group": "Fmmm", "property": "magnetic ground state among collinear orders", "method": {"name": "r²SCAN+U (U = 2.5 eV on Fe)", "program": "dft", "known_error": "On oxides and halides with a U in our tests, it told rightly whether a magnet has a net moment or is an antiferromagnet in 158 of 184, missed measured ordered moments by 0.3 μB on average, and gave an order to 10 of 11 that really have none. Its competing phases and elements may have used any of our builds. Put on one zero, their energies agreed within 0.13 meV per atom in nine of ten, but about one magnetic run in fifty ended in another state."}, "notes": ["The moments are spins alone, and a site's is that within a sphere whose radius is about 0.4 of its atom's shortest bond.", "A label such as O2 counts that element's sites, in the structure's order.", "In our tests on oxides, the gap in r²SCAN with a U missed measured ones by 0.5 eV on average, and was about as often too wide as too narrow.", "With a U, an order of the d orbitals can distort a crystal far more than it really does."], "caution": "Some of these results are doubtful; see the notes after them.", "structure": {"cell": {"a": 5.96, "b": 6.007, "c": 8.554}, "sites": [["Mg", "4a", 0, 0, 0], ["Mg", "8f", 0.25, 0.25, 0.25], ["Fe", "4b", 0, 0, 0.5], ["O", "8e", 0.25, 0.25, 0], ["O", "8i", 0, 0, 0.2418]], "relaxed_in": "r²SCAN+U (U = 2.5 eV on Fe)", "starting_structure": "a calculated one from the Alexandria database"}, "values": {"magnetic_order": "antiferromagnetic", "kind_of_order_is_decided_in_this_method": true, "net_moment_μB_per_formula_unit": 0.0, "site_moments_μB": {"Fe": [3.43, -3.43], "O2": [0.03, -0.03]}, "list_of_orders": [{"order": "the ground state's order (spins opposed in all of the Fe–Fe pairs at 4.23 Å, half at 5.22 Å and none at 5.96 Å)", "energy_meV_per_magnetic_atom": -55}, {"order": "spins opposed in half of the Fe–Fe pairs at 4.23 Å, half at 5.22 Å and all at 5.96 Å", "energy_meV_per_magnetic_atom": -30}, {"order": "spins opposed in half of the Fe–Fe pairs at 4.23 Å, 1/4 at 5.22 Å and all at 5.96 Å", "energy_meV_per_magnetic_atom": -29}, {"order": "spins opposed in half of the Fe–Fe pairs at 4.23 Å, 1/4 at 5.22 Å and none at 5.96 Å", "energy_meV_per_magnetic_atom": -29}, {"order": "parallel spins", "energy_meV_per_magnetic_atom": 0}]}, "ground_state": {"method": "r²SCAN+U", "program": "dft", "energy_above_hull_meV_per_atom": 14}, "notes_on_the_results": {"notes": ["By their coarse meshes of k-points, the list's energies can be several meV off.", "The crystal's structure is within 0.1 Å of space group I4/mmm.", "The crystal's relaxation began in space group I4/mmm with 8 atoms in the primitive cell, and didn't keep that symmetry.", "The lowest calculated mixture of competing phases rests on the fitted energy of Fe, with which that metal's compounds are usually off by 0.1 eV for each of its atoms, and seldom by over 0.3. Alloys and other metal-rich compounds of Fe are left out in r²SCAN+U, and one of them might lower the mixture.", "Spins are opposed in all of the Fe–Fe pairs at 4.23 Å and in half at 5.22 Å. The spins form alternating (100) layers, 3.0 Å apart. In the usual tetragonal axes of the undistorted crystal, they are (110) layers. The pairs that O bridges at over 140° are Fe–O–Fe at 4.23 Å (180°), all opposed.", "This is the lowest state found from eight collinear starts. The list's distances and energies, per Fe, are from rougher runs with fewer k-points, on the structure relaxed from parallel spins. With the full k-points, and relaxed only where that promised a gain, this state lies 55 meV per Fe below parallel spins. Relaxing this order promised next to no gain, so its structure is the one to which the parallel start relaxed. The list leaves out further states, from +0.1 up.", "The electrons with a U may settle in several states, and this is the lowest that a search found in this cell. The orbitals with a U have less symmetry than the starting structure, and the atoms were free to follow. A run that starts from free atoms' orbitals, with high parallel spins, ends instead in a metal. That lies 83 meV per atom above the lowest state that a search of the orbitals finds, with both on a starting guess that a learned potential had relaxed and DFT hadn't."]}}